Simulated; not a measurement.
{"formula": "C6H6N4O4", "space_group": "Cc", "property": "spin–orbit splittings at the band edges", "method": {"name": "r²SCAN with spin–orbit coupling", "program": "dft", "known_error": "In our tests on 11 semiconductors with no atom heavier than tellurium, r²SCAN's split-off energies were typically 5% under the measured ones (in Carrier and Wei, arXiv:cond-mat/0403409), while its gaps are usually too narrow, and its spin splittings have had only one test against measurement (Sakano et al., arXiv:1205.3005)."}, "notes": ["The bands, and so the gap, were made self-consistent with spin–orbit coupling, with no atom moved.", "Coordinates of k are in the reciprocal axes of the conventional cell."], "caution": "The crystal's structure or ground state is in some doubt; see the notes after the results.", "values": {"r²SCAN_gap_without_the_coupling_eV": 1.53, "r²SCAN_gap_with_the_coupling_eV": 1.53, "valence_top_at": "near k = (0.04, 0.79, −0.04)", "conduction_bottom_at": "zone-boundary point k = (1, 0, −0.5)", "valence_spin_splitting_meV": 1, "conduction_spin_splitting_meV": 0}, "structure": {"cell": {"a": 12.469, "b": 9.118, "c": 7.345, "beta": 122.05}, "sites": [["C", "4a", 0, 0.0315, 0], ["C", "4a", 0.0487, 0.3325, 0.0835], ["C", "4a", 0.1083, 0.0844, 0.1962], ["C", "4a", 0.1297, 0.2332, 0.2366], ["C", "4a", 0.4205, 0.3606, 0.3462], ["C", "4a", 0.4447, 0.2143, 0.3846], ["H", "4a", 0.032, 0.1866, 0.5668], ["H", "4a", 0.2106, 0.2707, 0.3866], ["H", "4a", 0.287, 0.37, 0.7708], ["H", "4a", 0.3406, 0.3979, 0.1945], ["H", "4a", 0.371, 0.2306, 0.7712], ["H", "4a", 0.3854, 0.1341, 0.2636], ["O", "4a", 0.0053, 0.4252, 0.4898], ["O", "4a", 0.1648, 0.4778, 0.8079], ["O", "4a", 0.1857, 0.1461, 0.827], ["O", "4a", 0.2824, 0.0409, 0.5318], ["N", "4a", 0.074, 0.4846, 0.1296], ["N", "4a", 0.1969, 0.0116, 0.8599], ["N", "4a", 0.3663, 0.3417, 0.7699], ["N", "4a", 0.4724, 0.39, 0.96]], "relaxed_in": "r²SCAN+rVV10", "starting_structure": "a measured one from the Crystallography Open Database"}, "ground_state": {"method": "r²SCAN+rVV10", "program": "dft", "energy_above_hull_meV_per_atom": 525, "magnetic_order": "none"}, "notes_on_the_results": {"notes": ["Without the coupling, neither edge is a threefold level that lies clear of the other bands, so no split-off energy is given.", "Spins at the valence edge: the band's two branches lie within 1 meV of each other. The edge lies 0.148 Å⁻¹ from the zone-boundary point k = (1, 0, 0), where time reversal makes them meet, and 6.5 meV higher than the band there. That is more than the splitting, so the edge has been moved by something else, and no linear coefficient describes it.", "Spins at the conduction edge: the band's two branches lie within 1 meV of each other. At the zone-boundary point k = (1, 0, −0.5) the level is fourfold, or nearly, so no one linear coefficient describes it.", "The remaining notes are on the crystal's structure and ground state.", "Its volume ends 5% smaller than in the measured structure from which it began. The calculation leaves out thermal and zero-point expansion.", "Another structure of this formula, a measured one (COD 2218124) in space group P-1, made of separate C₆H₆O₄N₄ molecules whose atoms are bonded differently, lies 81 meV per atom below the crystal.", "In our tests on crystals of molecules, so narrow a gap in r²SCAN+rVV10 was typically 25 to 40% narrower than HSE06's, which may itself be too narrow."]}, "run_times": {"this_property": ["r²SCAN single point (40 atoms, 24 k-points): 19 s on 4 vCPUs (Intel Xeon).", "r²SCAN single point (40 atoms, 120 k-points): 20 s on 16 vCPUs (Intel Xeon).", "r²SCAN single point with band energies, 3 runs (40 atoms, 24 k-points): from 10 s (bands at 15 k-points) to 28 s (bands at 67 k-points) on 16 vCPUs (Intel Xeon), summing to 59 s.", "r²SCAN+SOC single point with band energies (40 atoms, 24 k-points, with a search for the band edges over many further k-points): 1.9 min on 16 vCPUs (Intel Xeon).", "Together these used 54 vCPU-minutes."]}}